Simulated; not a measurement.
{"series": "The resistivity of Ti between the sites in conductors for wiring", "what_changes": "the conductor, and the site in a compound", "about": "These values are gathered from the members' own records, and the series may have further members that aren't given here. A pair of members is compared in the methods that have both. The methods disagree on it if two put it in opposite orders, each by more than any stated margin, and it's otherwise too close to tell if one is within that margin. Signs are counted likewise. A percentage is null where the mean size is within the margin. Agreement between methods doesn't show that they're right.", "quantities": [{"quantity": "the added resistivity in the dilute limit, in µΩ·cm per at.%, as a mean over directions", "methods_and_checks": ["The cold residual resistivity of a lone relaxed defect, by plane-wave PAW DFT, with no spin–orbit coupling. This method passed its lab check on elemental metals. The main method differed from the measured residual resistivities of 67 solutes and vacancies, in 12 elemental metals, by 30% on average, where our limit for passing is 35%. The 6 vacancies were off by a factor of 1.6 on average (5 too high), and the 12 solutes in cobalt by a factor of 1.6 on average (11 too low). The worst was a magnetic solute, too low by a factor of 4.9 in r²SCAN, but within a quarter in three other functionals. The main method differed from 6 less certain values, among them Ru's only two, by a factor of 2.3 on average. We found no measurement for Rh, Ir or a compound."], "members": [{"member": "CoSi2: Ti between the sites", "r²SCAN": 5.79, "PBEsol": 6.01, "RPBE": 5.86, "LAK": 5.51}, {"member": "Ni2Al3: Ti between the sites", "r²SCAN": 23.6, "PBEsol": 22.8, "RPBE": 22.8, "LAK": 23.2}, {"member": "NiSi2: Ti between the sites", "note": "By our own energies silicon separates from this compound before it reaches its exact composition. Even beside silicon, Ni would occupy more than 2% of the Si sites at 400 °C in r²SCAN and RPBE, though not in PBEsol, so the real crystal may never be dilute in its defects.", "r²SCAN": 11.9, "PBEsol": 11.7, "RPBE": 11.8, "LAK": 12.1}], "agreement": {"margin": 0.1, "all methods": {"on_each_member's_sign": {"agree": 3, "disagree": 0}, "on_each_pair's_order": {"agree": 3, "disagree": 0}}, "PBEsol against r²SCAN": {"on_each_member's_sign": {"agree": 3, "disagree": 0}, "on_each_pair's_order": {"agree": 3, "disagree": 0}, "mean_difference": -0.26, "mean_absolute_difference_as_percent_of_the_mean_size": 3.0, "mean_absolute_difference_in_changes_between_members_as_percent_of_their_mean_size": 5.7}, "RPBE against r²SCAN": {"on_each_member's_sign": {"agree": 3, "disagree": 0}, "on_each_pair's_order": {"agree": 3, "disagree": 0}, "mean_difference": -0.277, "mean_absolute_difference_as_percent_of_the_mean_size": 2.3, "mean_absolute_difference_in_changes_between_members_as_percent_of_their_mean_size": 4.9}, "LAK against r²SCAN": {"on_each_member's_sign": {"agree": 3, "disagree": 0}, "on_each_pair's_order": {"agree": 3, "disagree": 0}, "mean_difference": -0.16, "mean_absolute_difference_as_percent_of_the_mean_size": 2.1, "mean_absolute_difference_in_changes_between_members_as_percent_of_their_mean_size": 3.4}}}]}